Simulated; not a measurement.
{"formula": "Co6Ge2Si", "space_group": "Amm2", "property": "magnetic ground state among collinear orders", "method": {"name": "r²SCAN", "program": "dft", "known_error": "On metals of V to Ni other than oxides and halides in our tests, it told rightly whether a magnet has a net moment or is an antiferromagnet in 82 of 96, made strong magnets' net moments 14% too large on average, and gave moments to 13 of 22 that have no magnetic order. Its competing phases and elements may have used one too. Put on one zero, their energies agreed within 0.13 meV per atom in nine of ten, but about one magnetic run in fifty ended in another state."}, "notes": ["The moments are spins alone, and a site's is that within a sphere whose radius is about 0.4 of its atom's shortest bond.", "A label such as Co1 counts that element's sites, in the structure's order.", "r²SCAN puts the magnetic metals Cr, Fe and Co too low in energy beside many of their compounds, so one that has been made can seem unstable, most of all where that element is among its competing phases.", "r²SCAN can give a metal moments that are too large, or that the real one lacks, and can choose the wrong order."], "caution": "Some of these results are doubtful; see the notes after them.", "values": {"magnetic_order": "antiferromagnetic", "kind_of_order_is_decided_in_this_method": false, "net_moment_μB_per_formula_unit": 0.0, "site_moments_μB": {"Co1": [1.2, -1.2], "Co3": [1.3, -1.3], "Co2": [1.8, -1.8], "Co4": [1.03, -1.03], "Si": [0.05, -0.05]}, "list_of_orders": [{"order": "parallel spins", "energy_meV_per_magnetic_atom": 0}, {"order": "the ground state's order (spins opposed in none of the Co–Co pairs at 2.59 Å, 2/3 at 2.66 Å, none at 2.70 Å and none at 3.27 Å)", "energy_meV_per_magnetic_atom": 9.4}, {"order": "spins opposed in 1/3 of the Co–Co pairs at 2.59 Å, 1/3 at 2.66 Å, none at 2.70 Å and none at 3.27 Å", "energy_meV_per_magnetic_atom": 11.1}, {"order": "spins opposed in 1/3 of the Co–Co pairs at 2.59 Å, 1/3 at 2.66 Å, none at 2.70 Å and 2/3 at 3.27 Å", "energy_meV_per_magnetic_atom": 18.4}, {"order": "spins opposed in all of the Co–Co pairs at 2.59 Å, none at 2.66 Å, none at 2.70 Å and none at 3.27 Å (0.7 to 1.5 μB on only 5/6 of the Co)", "energy_meV_per_magnetic_atom": 71}]}, "structure": {"cell": {"a": 2.722, "b": 11.279, "c": 6.668}, "sites": [["Co", "2a", 0, 0, 0], ["Co", "2b", 0.5, 0, 0.3145], ["Co", "4d", 0, 0.1255, 0.5405], ["Co", "4e", 0.5, 0.1831, 0.8803], ["Ge", "4d", 0, 0.1796, 0.1881], ["Si", "2b", 0.5, 0, 0.7184]], "relaxed_in": "r²SCAN", "starting_structure": "a calculated one from the Open Quantum Materials Database"}, "ground_state": {"method": "r²SCAN", "program": "dft", "energy_above_hull_meV_per_atom": 99}, "notes_on_the_results": {"notes": ["By their coarse meshes of k-points, the list's energies can be several meV off.", "The crystal's relaxation began in space group P-62m with 9 atoms in the primitive cell, and didn't keep that symmetry.", "The magnetic order is undecided, since the lowest states are too close to rank with confidence. One of them has a net moment of 6.9 μB per formula unit, and the values are for another. Spins are parallel out to 2.72 Å, and opposed in all of the Co3–Co4 pairs at 2.77 Å and in none of the Co3–Co3 pairs at 2.83 Å.", "This is the lowest state found from 13 collinear starts. The list's distances and energies, per Co, are from rougher runs with fewer k-points, on the structure to which parallel spins first relaxed. With the two compared states relaxed and with the full k-points, this state lies 0.3 meV per Co below parallel spins. The list leaves out further states, from +24 up.", "Parallel spins gain 15.9 meV per Co by a distortion that changes the crystal's symmetry, to which an opposed order led, and the comparison allows for that."]}}